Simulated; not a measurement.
{"formula": "ScIr3Al2", "space_group": "P4/mmm", "property": "relaxed structure and formation energy", "method": {"name": "r²SCAN", "program": "our DFT code", "known_error": "On alloys and other crystals with few anions or none in our tests, it missed measured formation enthalpies by 0.05 eV per atom and volumes by 1.5% on average. Its competing phases and elements may have used any of our builds. Put on one zero, their energies agreed within 0.13 meV per atom in nine of ten, but about one magnetic run in fifty ended in another state."}, "notes": ["A learned potential took the relaxation's first steps, and DFT finished it. No distortion of lower symmetry was looked for, except any that an order of spins or orbitals brings, so the crystal may be unstable against one.", "The values with spin–orbit coupling rest on a further run, with no atom moved. All the others leave it out. In our tests on six compounds, our DFT code and VASP differed by 0.01 eV per atom on average in the coupling's effect on the formation energy.", "The hull is built from a list of measured and predicted phases of these elements, in the same method. Most of those were relaxed by a learned potential and then loosely by DFT, which in a few left the potential's cell as it was.", "In our tests the cohesive energies of 22 transition metals missed by 0.4 eV per atom on average, and a compound carries its elements' errors in proportion.", "The states at the Fermi level are averaged over about 0.1 eV.", "A label such as Ir1 counts that element's sites, in the structure's order.", "The formation energy is relative to hcp Sc (ferromagnetic in r²SCAN, unlike the real metal; the moments lower that metal by about 40 meV per Sc atom), fcc Ir and fcc Al.", "Our list of phases has no other structure of this formula, so none was compared."], "structure": {"cell": {"a": 3.036, "c": 9.4}, "sites": [["Sc", "1a", 0, 0, 0], ["Ir", "1d", 0.5, 0.5, 0.5], ["Ir", "2h", 0.5, 0.5, 0.1849], ["Al", "2g", 0, 0, 0.3389]], "relaxed_in": "r²SCAN", "before_relaxation": {"source": "a calculated one from the Alexandria database", "space_group": "P4/mmm", "cell": {"a": 3.019, "c": 9.724}, "sites": [["Sc", "1a", 0, 0, 0], ["Ir", "1d", 0.5, 0.5, 0.5], ["Ir", "2h", 0.5, 0.5, 0.1885], ["Al", "2g", 0, 0, 0.3394]]}}, "values": {"formation_energy_eV_per_atom": -1.043, "energy_above_hull_meV_per_atom": 33, "cohesive_energy_eV_per_atom": 6.47, "band_gap_eV": 0.0, "states_at_fermi_level_per_eV_per_atom": 0.3, "unenhanced_sommerfeld_coefficient_mJ_per_K2_per_mol_of_atoms": 0.7, "density_g_per_cm3": 12.95, "volume_Å3_per_atom": 14.44, "magnetic_order": "none", "formation_energy_with_spin_orbit_eV_per_atom": -1.02, "band_gap_with_spin_orbit_eV": 0.0, "states_at_fermi_level_with_spin_orbit_per_eV_per_atom": 0.29, "dimensions_of_bonding": 3, "is_polar": false, "nearest_neighbours_Å": {"Ir–Al": 2.59, "Sc–Ir": 2.76}, "neighbours": {"Sc": "8 Ir at 2.76 Å, 4 Sc at 3.04 Å and 2 Al at 3.19 Å", "Ir1": "8 Al at 2.63 Å and 6 Ir (2 at 2.96 and 4 at 3.04 Å)", "Ir2": "4 Al at 2.59 Å, 4 Sc at 2.76 Å and 5 Ir (1 at 2.96 and 4 at 3.04 Å)", "Al": "8 Ir (4 at 2.59 and 4 at 2.63 Å), 5 Al (1 at 3.03 and 4 at 3.04 Å) and 1 Sc at 3.19 Å"}, "lowest_mixture_of_other_formulas": [{"formula": "ScIr4Al3", "space_group": "P4/mmm", "share_of_atoms": 0.667, "formation_energy_eV_per_atom": -1.067, "structure_is_from": "Alexandria"}, {"formula": "ScIr2Al", "space_group": "Fm-3m", "share_of_atoms": 0.333, "formation_energy_eV_per_atom": -1.095, "structure_is_from": "the Materials Project"}], "energy_above_that_mixture_meV_per_atom": 33}, "notes_on_the_results": {"notes": ["The relaxed crystal is itself among the listed phases, one from Alexandria.", "No lower state came from starting with parallel spins.", "Its electrons could fill whole bands, but these overlap the next by at least 1.00 eV."]}, "run_times": {"relaxation_and_ground_state": ["The learned potential PET-MAD, first guess at the structure, which DFT may not use (6 atoms): 14 s on 4 vCPUs (AMD EPYC).", "Our DFT code, r²SCAN single point, 5 runs (6 atoms): from 6 s (384 k-points, light settings) to 9 s (384 k-points, spin-polarised, light settings) on 4 vCPUs (AMD EPYC), summing to 41 s.", "Our DFT code, r²SCAN relaxation (6 atoms, 432 k-points, 7 steps): 17 s on 4 vCPUs (AMD EPYC).", "Our DFT code, r²SCAN single point with band energies (6 atoms, 486 k-points, bands at 234 k-points): 14 s on 4 vCPUs (AMD EPYC).", "Our DFT code, r²SCAN single point with density of states (6 atoms, 200 k-points, 1,600-point k-mesh for the density of states): 12 s on 4 vCPUs (AMD EPYC).", "Our DFT code, r²SCAN+SOC single point with density of states (6 atoms, 200 k-points, 1,600-point k-mesh for the density of states): 12 s on 16 vCPUs (AMD EPYC).", "Together these used 9.7 vCPU-minutes."]}}